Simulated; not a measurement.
{"formula": "Lu2CoAl3", "space_group": "P6_3/mmc", "property": "surface energy and work function", "of": {"face": "(0 0 0 1)", "terminations": ["half a plane of Lu, with Co at 0.49 Å beneath it as cut", "half a plane of Lu, with 3 Al at 1.64 Å beneath it as cut"]}, "method": {"name": "r²SCAN on a slab", "program": "dft", "known_error": "In our r²SCAN tests on four faces of Fe and Ni, work functions were 0.25 to 1.0 eV too low, and Fe's mean surface energy matched measurement; other magnets' are untested."}, "notes": ["The slab was started in the crystal's magnetic order, and no other was tried at the face.", "The surface stress is rough: in our test on one face of a metal, it went from 0.8 to 1.9 N/m with the mesh and the thickness.", "The moments are sizes, for each element's outermost atoms, however deep those lie. Each is within a sphere whose radius is about 0.4 of its atom's shortest bond, so a change in that bond at the face changes the value by that alone.", "The cut leaves half of one plane on each side, and a face that ends in a whole plane can have very different values.", "The cut breaks 30.0 Lu–Al (3.05 to 3.15 Å), 12.0 Co–Al (2.61 to 2.62 Å), 8.0 Lu–Lu (3.25 to 3.27 Å) and 6.0 Lu–Co (3.14 to 3.15 Å) bonds per nm², for the two new faces together.", "The slab's two sides differ, so its energy and stress are their means, and any pair of numbers is in the order of the terminations.", "The slab is bare and stoichiometric. A learned potential (PET-OMat) chose its cut and starting positions, from which r²SCAN relaxed it, with its middle held. A reconstruction may have been missed, and no other thickness was tried.", "The remaining notes are on the crystal's structure and ground state.", "r²SCAN can give a metal moments that are too large, or that the real one lacks, and can choose the wrong order."], "caution": "The crystal's structure or ground state is in some doubt; see the notes after the results.", "values": {"mean_surface_energy_J_per_m2": 1.9, "work_function_eV": [3.54, 2.79], "mean_tensile_surface_stress_averaged_over_directions_N_per_m": 1.4, "outer_atoms_move_out_from_slab_middle_A": [{"Lu": 0.01}, {"Lu": -0.16}], "moment_within_spheres_of_topmost_atoms_μB": [{"Co": 1.52}, {"Co": 1.19}], "their_moment_within_spheres_in_the_crystal_μB": [{"Co": 1.11}, {"Co": 1.11}]}, "structure": {"cell": {"a": 5.376, "c": 8.494}, "sites": [["Lu", "4f", "1/3", "2/3", 0.0576], ["Co", "2a", 0, 0, 0], ["Al", "6h", 0.8361, 0.6722, 0.25]], "relaxed_in": "r²SCAN", "starting_structure": "a calculated one from the Materials Project", "slab": {"atoms": 96, "thickness_A": 17.0, "surface_cell": {"a": 9.33, "b": 10.73, "gamma": 90.0}}}, "ground_state": {"method": "r²SCAN", "program": "dft", "energy_above_hull_meV_per_atom": 0, "magnetic_order": "antiferromagnetic"}, "notes_on_the_results": {"notes": ["Another cut of this face gives 1.8 J/m², as the mean of its two sides.", "The remaining notes are on the crystal's structure and ground state.", "Learned potentials relaxed some other structures of this formula and put them higher, and DFT didn't calculate them, so one may still be lower.", "A non-collinear magnetic order, of which none was calculated, is likely to be lower.", "In its magnetic order, a distortion strains the crystal by up to 0.2%, which is averaged out in the structure that is given."]}, "run_times": {"this_property": ["The learned potential PET-OMat, first guess at the structure, which DFT may not use (24 atoms): 9 s on 4 vCPUs (AMD EPYC).", "The learned potential PET-OMat, screening and relaxations of candidate slabs, 3 runs (at most 96 atoms): from 78 s (1 face) to 2.9 min (8 faces) on 16 vCPUs, summing to 5.8 min.", "r²SCAN relaxation in a fixed cell, 7 runs (spin-polarised, cell with vacuum): from 2.8 min (48 atoms, 35 k-points, 5 steps) to 15 min (72 atoms, 16 k-points, 6 steps) on 16 vCPUs (AMD EPYC), summing to 66 min.", "r²SCAN relaxation in a fixed cell (96 atoms, 16 k-points, spin-polarised, cell with vacuum, 5 steps): 11 min on 32 vCPUs (AMD EPYC).", "r²SCAN single point, 11 runs (spin-polarised): from 54 s (24 atoms, 539 k-points) to 19 min (72 atoms, 36 k-points, cell with vacuum) on 16 vCPUs (AMD EPYC), summing to 85 min.", "r²SCAN single point (96 atoms, 36 k-points, spin-polarised, cell with vacuum): 13 min on 32 vCPUs (AMD EPYC).", "Together these used 55 vCPU-hours.", "These runs were for 8 cuts of its faces together."]}}